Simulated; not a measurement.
{"material": "amorphous Si₇₃C₂₇ at 2.223 g/cm³", "nominal_atomic_percent": {"C": 27.0, "Si": 73.0}, "how_its_cells_were_made": "Learned potentials (NEPs) cooled 6 melts of about 100 atoms (starting temperature 3100 to 3400 K) at 6.7 to 430 K/ps, at the stated density. Of several coolings of each, the amorphous one of lowest energy was annealed by the learned potential PET-MAD. The amorphous ones were 6 from the NEP fitted to PBEsol. VASP, in r²SCAN+rVV10 without spin, then relaxed each glass's atoms at 0 K. Springs hindered gas molecules from forming while it was hot. The density is an input. So fast a quench leaves far more dangling bonds than a real film has, and the composition may really crystallise or unmix.", "cell": "Number 6 of 6. One cell's values scatter about the glass's.", "atoms_in_the_cell": {"C": 27, "Si": 73}, "structure": {"method": "A learned potential's quench, last relaxed in r²SCAN+rVV10 by our DFT code.", "cubic_cell_side_angstrom": 12.105, "positions_angstrom": {"C": [[0.63, 9.03, 9.86], [8.05, 9.03, 0.73], [4.7, 5.69, 6.19], [6.86, 7.42, 3.13], [11.31, 10.53, 7.58], [3.28, 8.37, 6.86], [3.76, 0.95, 2.13], [11.44, 10.43, 4.01], [3.84, 9.27, 9.86], [5.93, 7.49, 8.41], [2.27, 11.28, 7.85], [3.35, 10.57, 0.51], [6.13, 8.34, 5.55], [9.03, 12.1, 8.67], [9.94, 10.94, 1.33], [6.74, 10.89, 10.63], [6.51, 11.66, 1.55], [3.63, 7.67, 0.8], [4.17, 0.11, 9.89], [4.55, 9.96, 3.23], [1.65, 8.8, 2.65], [3.89, 7.05, 3.82], [9.38, 12.07, 5.76], [5.49, 10.53, 7.55], [8.05, 10.12, 3.68], [8.5, 9.23, 7.35], [3.6, 5.9, 8.93]], "Si": [[5.46, 3.43, 10.38], [5.27, 4.35, 1.71], [6.25, 3.53, 8.15], [4.21, 9.09, 11.78], [3.26, 10.81, 4.52], [11.24, 12.02, 5.11], [5.21, 10.75, 9.43], [11.99, 1.84, 8.24], [8.2, 1.96, 0.58], [10.34, 7.57, 2.44], [9.05, 8.77, 9.15], [2.04, 3.44, 11.49], [7.09, 1.07, 2.64], [6.9, 3.89, 0.08], [5.5, 6.07, 3.32], [3.53, 8.41, 2.62], [6.67, 0.23, 11.91], [7.39, 6.98, 5.0], [2.83, 11.71, 11.2], [0.45, 11.78, 7.23], [4.62, 6.14, 0.33], [0.72, 7.09, 2.51], [6.22, 4.91, 5.26], [8.63, 3.09, 8.0], [8.35, 0.9, 7.15], [7.02, 6.17, 11.89], [4.97, 2.27, 2.88], [5.28, 5.71, 7.92], [3.74, 5.06, 10.61], [8.55, 10.93, 10.03], [11.93, 9.77, 11.42], [9.85, 9.26, 4.08], [11.57, 7.32, 6.95], [10.02, 9.11, 0.71], [1.46, 9.96, 1.12], [1.02, 7.21, 10.25], [6.27, 12.03, 6.54], [6.65, 9.23, 11.54], [4.47, 7.45, 5.61], [2.13, 10.2, 9.52], [1.86, 2.65, 9.19], [9.9, 1.56, 9.34], [3.84, 2.55, 4.97], [4.82, 1.37, 11.07], [6.35, 9.13, 3.86], [10.23, 11.52, 11.65], [7.11, 7.55, 9.94], [2.9, 1.49, 0.5], [7.96, 7.35, 1.63], [0.02, 5.63, 8.48], [1.75, 7.39, 0.4], [4.59, 11.29, 1.84], [1.54, 7.95, 5.94], [3.23, 0.8, 8.44], [2.61, 0.89, 3.7], [10.88, 3.84, 7.55], [2.19, 6.29, 4.33], [0.37, 2.36, 0.75], [7.88, 11.77, 4.62], [11.39, 9.01, 8.53], [3.62, 10.27, 6.81], [3.99, 7.81, 8.64], [9.38, 8.07, 6.04], [9.57, 10.86, 7.27], [0.28, 1.23, 3.01], [4.87, 1.78, 6.94], [6.57, 8.95, 7.22], [3.13, 4.68, 5.8], [11.57, 11.22, 2.28], [2.24, 4.8, 8.05], [8.08, 10.55, 1.85], [10.38, 1.74, 11.69], [1.12, 9.63, 4.29]]}}, "density": {"method": "It's an input.", "g_per_cm3": 2.22}, "pressure": {"method": "The static pressure at that density, in r²SCAN+rVV10 by our DFT code.", "known_error": "It was within 1.5 GPa of VASP's in 19 films. It depends on the quench, and isn't a prediction of a deposited film's stress.", "gpa": -5.6}, "thermal_conductivity": {"method": "Calculated by the harmonic theory of Allen and Feldman, in r²SCAN+rVV10 without spin, by our plane-wave PAW DFT code. That relaxed the cell's atoms again at its volume, to 0.003 eV/Å, and found its force constants by perturbation theory, at 500 eV and the k-point (¼, ¼, ¼). They were interpolated to 4×4×4 wavevectors. The long-ranged forces of the Born charges are left out in this cell, where the filled and empty levels at that k-point, which may be a defect's, lie within 0.5 eV, and the levels there are smeared by 0.05 eV. A mode's diffusivity sums its couplings to the others by the heat flux, and we gave that sum's delta function a Gaussian's standard deviation of 1.3 meV, which is four spacings of the lower half of the modes. The modes have Bose–Einstein statistics, and the structure is frozen at every temperature. Anharmonicity, the long free paths of sound waves, any electrons' heat and a film's interfaces are left out.", "known_error": "It failed its check, and can read far too low. For 17 films of silicon nitride, silicon and carbon at room temperature, it gave a median 0.7 of the measured value, and 0.4 to 1.0 for eight in ten. It told them apart no better than one constant does. Hydrogenated silicon came out at a third of the measured value, and a bulk diamond-like carbon at under a tenth. Three carbon films read 0.8 to 1.5 at room temperature, and 0.4 to 0.9 at 100 K.", "cautions": ["Some of these results are doubtful; see the notes after them."], "at_300_k_w_per_m_k": 0.703, "along_x_y_and_z_at_300_k_w_per_m_k": [0.745, 0.563, 0.8], "by_temperature_w_per_m_k": {"100 K": 0.365, "150 K": 0.517, "200 K": 0.61, "250 K": 0.666, "300 K": 0.703, "400 K": 0.744, "500 K": 0.765, "600 K": 0.778}, "notes_on_the_results": {"cautions": ["In this cell, halving or doubling the Gaussian changes the value at 100 K by 13%."]}}, "notes_on_the_results": {"remarks": ["The cells that count have small voids, as 3% of their volume lies over 2.5 Å from any atom."]}, "run_times": ["r²SCAN+rVV10 relaxation, perturbation theory and Allen–Feldman sums in our DFT code (100 atoms): 621 s on 16 vCPUs (AMD EPYC)."]}